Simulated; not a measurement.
{"formula": "NH4MnPO4·H2O", "space_group": "Pnma", "property": "band gap and magnetic moments under pressure", "method": {"name": "r²SCAN+U+rVV10 (U = 1.7 eV on Mn), from cells of slightly less and more volume with the shape and atoms relaxed, at 0 K", "program": "dft", "known_error": "In our tests of r²SCAN on nine mostly stiff crystals without moments, the gap's dE/d ln V was on average 1.0 eV from the measured one and its dE/dP 7 meV per GPa, though a soft crystal's error per GPa can be many times that, and those tests say nothing of a magnet's slopes."}, "notes": ["Its molecules, chains or layers are only weakly bound to one another, so the modulus, and any slope per GPa, is rough.", "The remaining notes are on the crystal's structure and ground state.", "In our tests on oxides of divalent Mn or Ni, the gap in r²SCAN with a U was mostly too narrow, by up to 1.8 eV.", "r²SCAN+U+rVV10 can choose the wrong magnetic order, or give one to a crystal that really has none."], "caution": "Some of these results are doubtful; see the notes after them.", "structure": {"cell": {"a": 17.586, "b": 5.703, "c": 4.826}, "sites": [["N", "4c", 0.0139, 0.25, 0.2461], ["H", "4c", 0.4785, 0.25, 0.4275], ["H", "4c", 0.4822, 0.25, 0.0706], ["H", "8d", 0.0469, 0.1013, 0.2433], ["H", "8d", 0.1506, 0.1141, 0.8178], ["Mn", "4c", 0.2377, 0.25, 0.3738], ["P", "4c", 0.3504, 0.25, 0.8062], ["O", "4c", 0.1441, 0.25, 0.6968], ["O", "4c", 0.3347, 0.25, 0.1158], ["O", "4c", 0.4367, 0.25, 0.7533], ["O", "8d", 0.1867, 0.5336, 0.1617]], "relaxed_in": "r²SCAN+U+rVV10 (U = 1.7 eV on Mn)", "starting_structure": "a calculated one from the Materials Project"}, "values": {"gap_slope_with_pressure_meV_per_GPa": 46.0, "gap_slope_with_log_volume_eV": -2.39, "least_direct_gap_slope_with_log_volume_eV": -2.51, "log_moment_slope_with_log_volume": 0.03, "hydrostatic_bulk_modulus_GPa": 52.0}, "ground_state": {"method": "r²SCAN+U+rVV10", "program": "dft", "energy_above_hull_meV_per_atom": 0, "band_gap_eV": 3.8, "magnetic_order": "antiferromagnetic"}, "notes_on_the_results": {"notes": ["With 2% less and more volume (steps of 0.02 in ln V), and the shape and atoms relaxed, in the same magnetic order, the pressure changes by +1.08 and −1.00 GPa, which is a bulk modulus of 52.0 GPa. Each 1% of volume changes a by 0.50%, b by 0.21% and c by 0.30%.", "The r²SCAN+U+rVV10 gap changes by +47 meV when squeezed and by −48 meV when stretched, so dE/d ln V is −2.39 eV and dE/dP is 46.0 meV per GPa.", "The least direct gap changes by +50 meV when squeezed and by −50 meV when stretched, so its dE/d ln V is −2.51 eV and its dE/dP is 48.2 meV per GPa.", "The integral of the spin density's size, which is 0.35 μB per atom, changes by −0.07% when squeezed and by +0.06% when stretched, so d ln m/d ln V is 0.03.", "Its elastic constants didn't settle whether the structure is mechanically stable, and these results are for it with its symmetry kept."]}, "run_times": {"this_property": ["r²SCAN+U+rVV10 relaxation in a fixed cell, 6 runs (56 atoms, 100 k-points, spin-polarised): from 68 s (2 steps) to 2.8 min (7 steps) on 16 vCPUs (AMD EPYC), summing to 12 min.", "r²SCAN+U+rVV10 single point with band energies, 3 runs (56 atoms, 100 k-points, bands at 36 k-points, spin-polarised): 62 to 78 s each on 16 vCPUs (AMD EPYC), summing to 3.5 min.", "Together these used 4.1 vCPU-hours."]}}